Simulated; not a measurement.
{"subject": "A step of wet etching: the In–O bond of In(OH)₂(H₂O)–OSi(OH)₃, attacked in water by water, with 3 further water molecules", "context": "The cluster is a free molecule that stands for one site of a silicate of In, with no lattice to hold it. A metal starts with at most four neighbours here, fewer than it has in many solids, and so may react far more easily than its film. Its levels include its uptake of water, which is taken to be fast, so they aren't like for like with a nonmetal's. It can take up only the case's own few waters, which it shares with any second metal, so it may still have too few. The etchant is met in rinses and every aqueous bath. Clusters and etchants are crossed systematically, so this needn't be a workable etch, and one step's rate isn't a film's etch rate.", "cluster_smiles": "O[Si](O)(O)[O:2][In:1]([OH])([OH])<-[OH2]", "etchant_smiles": "[OH2:3]", "numbered_atoms": "1 is the centre, 2 leaves it, and 3 or an atom like it attacks. Protons on N, O, S and halogens are free to move, so the names are of the starting forms.", "total_charge": 0, "method": {"search": "A learned potential (OrbMol-v2), with a correction for the solvent that we fitted to DFT, searched at random for the complexes, intermediates and saddles, with protons passing directly or by way of the other molecules. It kept only paths on which the named etchant breaks the named bond, though a water may bind the centre too, and which leave the cluster's other bonds whole. So an attack by another of the molecules, on another bond or on a capping group may be faster. It also left out structures with a further bridge to a metal, which can be much lower. Most of that search ran on a quicker network that we taught to copy the potential, which then refined the lowest. A second search tried more of the waters on each metal, and other ways of sharing them and their protons, at the minima and saddles of the likelier paths, and a third did so again at those that then seemed to decide the barrier. DFT converged those that seemed clearly lower, and ωB97M-V chose among them. B3LYP-D4 binds each of a metal's ligands about 10 kJ/mol more weakly than ωB97M-V. That, and its liking for H₃O⁺, were then allowed for in choosing those forms, the paths and the side wells. All structures are closed shells, so no path by way of radicals, or of the solid's own electrons and holes, was searched.", "structures_and_vibrations": "B3LYP-D4 in PySCF, in a C-PCM continuum of water with SMD's radii (but at least 2 Å for metals), then converged the lowest candidates, followed each saddle downhill to both its ends by relaxations in short steps, and gave the vibrations, by differences of its forces. Its basis is def2-SVP on H to F, and def2-TZVP on heavier atoms without the main groups' f functions, with diffuse functions on N, chalcogens and halogens. Every structure, vibration and energy here is from DFT or beyond. ", "energies": "Final energies are single points by PySCF, in the def2-TZVPD basis with density fitting, in SMD's continuum of water at 25 °C, with SMD18's radii for Br and I and at least 2 Å for each metal. Elements past Kr have def2's scalar-relativistic core potentials, and there is no other relativity, no spin–orbit coupling and no counterpoise correction. The second continuum is C-PCM, with 1.2 times the van der Waals radii (1.32 Å for H, and at least 2.4 Å for metals) and no surface tensions. The values in a vacuum are on the same structures. There most ions with two or more negative charges don't bind their last electrons, which only the basis holds in. CCSD(T) is a composite estimate of its basis limit in a vacuum, with ωB97M-V's solvation energy added: Hartree–Fock in quadruple zeta, MP2's correlation extrapolated from triple and quadruple zeta (both by PySCF), and Psi4's DLPNO-CCSD(T) less its local MP2 in triple zeta, with its normal cut-offs, but for a tight one on pairs and looser ones on triples. The bases are jun-cc-pV(n+d)Z for H, B to F and Al to Cl, cc-pwCVnZ for the d block, and aug-cc-pwCVnZ less its highest diffuse shell for the heavier p block, with core potentials from Cu on. The d block's outer cores and the heavier p block's d shells are correlated, and other cores are frozen. On 14 small reactions of ours, the local approximation was 0.014 eV (0.6% of their mean size) from canonical CCSD(T) on average, and at most 0.04 eV (3%), and bound every complex a little too weakly.", "charges_and_bond_orders": "Charges, Wiberg's bond orders (both in intrinsic atomic orbitals) and frontier levels are ωB97M-V's in SMD. Atoms are numbered by their lines in that point's own structure, and angles are in degrees.", "free_energies": "A free energy adds to each method's energy the zero-point and thermal terms of a rigid rotor and harmonic oscillator, with Grimme's free-rotor entropy for soft modes, at 1 mol/L. Each state is the lowest arrangement that was found for it, with no symmetry number or entropy of conformers, so values are for one bond. Changes of conformer and of hydrogen bonds, the moves of protons away from an intermediate's centre or within the reactants' and products' complexes, and a metal's uptake of water are all taken to be fast.", "barriers_and_rates": "The barrier is the largest rise in free energy along the path, from the separate reactants, their complex, or any intermediate that is reached before that rise's top. B3LYP-D4, with estimated thermal terms, judges which minima off the path are so reached. But where such a minimum seemed deep enough to raise the barrier, and its way in lay within about 30 kJ/mol of that top, ωB97M-V at 25 °C settles it for all methods. Every method's barrier is along the path that is lowest by ωB97M-V, which needn't be its own lowest. Rates are Eyring's, with no tunnelling or recrossing. The continuum is that of pure water at 25 °C at every temperature, which is a rough stand-in for a hot or concentrated bath, and its own entropy is counted in the energy. Bringing molecules together costs a gas's entropy here, so a barrier from the separate reactants probably grows too fast with temperature, by roughly 15 kJ/mol in 100 K, and these rates give no reliable activation energy."}, "known_errors": "These calculations missed their check against measurements, in every method. On 31 measured rates of molecules in water, ωB97M-V's barriers are 13 kJ/mol (17%) off on average, which is over a hundredfold in rate. It orders 49 of 53 clearly different pairs of molecules' rates rightly, but its differences are about as far off as the measured ones are large. Against 19 etch rates of Si, Ge and their compounds, each taken as one site's barrier, it's 27 kJ/mol (30%) off, and orders only 16 of 21 clear pairs rightly, so it doesn't predict selectivities. Its 22 activation energies are 30 kJ/mol (51%) too low on average. No molecule tested an oxidation, fluoride's attack on Si, or any bond of Si or Ge but Si–O, and nothing tested HfO₂, ZrO₂, a low-k film or any III–V compound but AlN. For metals, ωB97M-V's barriers are 15 kJ/mol (29%) too low on average for eight exchanges on dissolved Al and Ga. Against nine etch rates of metals' oxides they are 44 (54%) too low, and order only 8 of 14 clear pairs rightly. In our own tests, three new searches in place of the one, with an earlier and less thorough way of following them up, moved 102 barriers by 4 kJ/mol (6%) on average, 13 of them by over 10, and by at most 26. Converging and vibrating the structures again in a triple-zeta basis on every atom moved 21 smaller cases' barriers by 1.2 kJ/mol (1.4%) on average, and by at most 4. The forces leave out the grid's response. Adding it, on a finer grid, moved 34 structures' free energies by 0.3 kJ/mol on average (0.4% of a typical barrier), and by at most 3.", "separate_reactants": {"about": "The zero of every level is the cluster alone at 1 mol/L, and the etchant together with its waters at 13.8 mol/L, which is pure water's 55.3 shared among such clusters, each in the continuum. Its metal has taken up no more water there, so the other levels include any that it then binds.", "cluster": {"centre": "In6", "centre's_charge": 1.67, "centre's_neighbours": [{"atoms": "In6–O5", "group": "O(Si), which leaves", "length_ang": 2.059, "bond_order": 0.5, "charge": -1.08, "hydrogen_bonds_accepted": 0}, {"atoms": "In6–O7", "group": "OH", "length_ang": 2.037, "bond_order": 0.63, "charge": -0.98, "hydrogen_bonds_accepted": 0, "angle_from_the_leaving_atom": 112}, {"atoms": "In6–O8", "group": "OH₂", "length_ang": 2.235, "bond_order": 0.29, "charge": -0.74, "hydrogen_bonds_accepted": 0, "angle_from_the_leaving_atom": 94}, {"atoms": "In6–O9", "group": "OH", "length_ang": 2.036, "bond_order": 0.63, "charge": -0.98, "hydrogen_bonds_accepted": 0, "angle_from_the_leaving_atom": 109}], "highest_filled_eV": -10.8, "lowest_empty_eV": 0.051}, "etchant_with_its_waters": {"molecules": "4 H₂O", "highest_filled_eV": -11.552}}, "mechanism": "hydrolysis, in which the metal's uptake of water isn't counted as a step of its own", "lowest_path_found": [{"point": "the reactants' complex", "molecules": "InSiH₉O₈ + 3 H₂O", "free_energy_at_25_C_kJ_per_mol": {"ωB97M-V": -26.1, "PBE0-D3(BJ)": -26.7, "r²SCAN-D4": -36.3, "LC-ωPBE-D3(BJ)": -23.0, "ωB97M-V in C-PCM": -35.3}, "energy_without_thermal_terms_by_ωB97M-V_kJ_per_mol": -91.5, "centre": "In6", "centre's_charge": 1.59, "centre's_neighbours": [{"atoms": "In6–O5", "group": "O(Si), which leaves", "length_ang": 2.07, "bond_order": 0.48, "charge": -1.08, "hydrogen_bonds_accepted": 0}, {"atoms": "In6–O7", "group": "OH", "length_ang": 2.081, "bond_order": 0.52, "charge": -0.94, "hydrogen_bonds_accepted": 1, "angle_from_the_leaving_atom": 117}, {"atoms": "In6–O8", "group": "OH", "length_ang": 2.055, "bond_order": 0.6, "charge": -1.0, "hydrogen_bonds_accepted": 0, "angle_from_the_leaving_atom": 118}, {"atoms": "In6–O9", "group": "OH₂", "length_ang": 2.298, "bond_order": 0.27, "charge": -0.74, "hydrogen_bonds_accepted": 0, "angle_from_the_leaving_atom": 88}, {"atoms": "In6–O10", "group": "OH₂", "length_ang": 2.289, "bond_order": 0.27, "charge": -0.74, "hydrogen_bonds_accepted": 0, "angle_from_the_leaving_atom": 93}]}, {"point": "saddle 1", "what": "Between the two ends of its descents, In6–O5 breaks.", "unstable_mode_per_cm": "73i", "that_mode_mostly_changes": ["O5–In6"], "free_energy_at_25_C_kJ_per_mol": {"ωB97M-V": 2.7, "PBE0-D3(BJ)": 5.0, "r²SCAN-D4": -11.0, "LC-ωPBE-D3(BJ)": 7.7, "ωB97M-V in C-PCM": -5.0}, "energy_without_thermal_terms_by_ωB97M-V_kJ_per_mol": -61.9, "centre": "In6", "centre's_charge": 1.59, "centre's_neighbours": [{"atoms": "In6–O5", "group": "OH(Si), which leaves", "length_ang": 2.914, "bond_order": 0.08, "charge": -0.91, "hydrogen_bonds_accepted": 1}, {"atoms": "In6–O7", "group": "OH", "length_ang": 2.102, "bond_order": 0.47, "charge": -0.89, "hydrogen_bonds_accepted": 2, "angle_from_the_leaving_atom": 74}, {"atoms": "In6–O8", "group": "OH", "length_ang": 2.083, "bond_order": 0.52, "charge": -0.93, "hydrogen_bonds_accepted": 1, "angle_from_the_leaving_atom": 76}, {"atoms": "In6–O9", "group": "OH₂", "length_ang": 2.32, "bond_order": 0.24, "charge": -0.72, "hydrogen_bonds_accepted": 0, "angle_from_the_leaving_atom": 64}, {"atoms": "In6–O10", "group": "OH", "length_ang": 2.069, "bond_order": 0.58, "charge": -1.0, "hydrogen_bonds_accepted": 0, "angle_from_the_leaving_atom": 163}, {"atoms": "In6–O13", "group": "OH₂", "length_ang": 2.31, "bond_order": 0.26, "charge": -0.73, "hydrogen_bonds_accepted": 0, "angle_from_the_leaving_atom": 95}]}, {"point": "the products' complex", "molecules": "InH₇O₅ + SiH₄O₄ + 2 H₂O", "free_energy_at_25_C_kJ_per_mol": {"ωB97M-V": -13.4, "PBE0-D3(BJ)": -15.4, "r²SCAN-D4": -26.7, "LC-ωPBE-D3(BJ)": -10.7, "ωB97M-V in C-PCM": -18.7}, "energy_without_thermal_terms_by_ωB97M-V_kJ_per_mol": -74.5, "centre": "In6", "centre's_charge": 1.61, "centre's_neighbours": [{"atoms": "In6–O5", "group": "OH(Si), which leaves", "length_ang": 3.819, "bond_order": 0, "charge": -0.95, "hydrogen_bonds_accepted": 0}, {"atoms": "In6–O7", "group": "OH", "length_ang": 2.098, "bond_order": 0.47, "charge": -0.9, "hydrogen_bonds_accepted": 2}, {"atoms": "In6–O8", "group": "OH", "length_ang": 2.078, "bond_order": 0.51, "charge": -0.93, "hydrogen_bonds_accepted": 1}, {"atoms": "In6–O9", "group": "OH₂", "length_ang": 2.349, "bond_order": 0.24, "charge": -0.72, "hydrogen_bonds_accepted": 0}, {"atoms": "In6–O10", "group": "OH", "length_ang": 2.053, "bond_order": 0.61, "charge": -0.99, "hydrogen_bonds_accepted": 0}, {"atoms": "In6–O13", "group": "OH₂", "length_ang": 2.263, "bond_order": 0.3, "charge": -0.75, "hydrogen_bonds_accepted": 0}]}], "barrier": {"at_25_C_kJ_per_mol": {"ωB97M-V": 28.8, "PBE0-D3(BJ)": 31.7, "r²SCAN-D4": 25.3, "LC-ωPBE-D3(BJ)": 30.7, "ωB97M-V in C-PCM": 30.3}, "range_over_the_methods_kJ_per_mol": 6.4, "that_range_as_percent_of_ωB97M-V's_barrier": 22, "by_ωB97M-V_it_runs": "from the reactants' complex to saddle 1", "its_parts_by_ωB97M-V_kJ_per_mol": {"energy_in_a_vacuum": 38.6, "the_continuum": -9.0, "zero_point_energy": -2.8, "thermal_enthalpy": -1.9, "minus_T_times_entropy": 3.8}, "the_same_rise_by_the_structures'_B3LYP-D4_kJ_per_mol": 35.8}, "rates": [{"celsius": 25, "barrier_by_ωB97M-V_kJ_per_mol": 28.8, "log10_of_the_rate_per_second_in_pure_water": {"ωB97M-V": 7.8, "PBE0-D3(BJ)": 7.2, "r²SCAN-D4": 8.4, "LC-ωPBE-D3(BJ)": 7.4, "ωB97M-V in C-PCM": 7.5}}, {"celsius": 80, "barrier_by_ωB97M-V_kJ_per_mol": 29.5, "log10_of_the_rate_per_second_in_pure_water": {"ωB97M-V": 8.5, "PBE0-D3(BJ)": 8.1, "r²SCAN-D4": 9.0, "LC-ωPBE-D3(BJ)": 8.2, "ωB97M-V in C-PCM": 8.3}}, {"celsius": 160, "barrier_by_ωB97M-V_kJ_per_mol": 30.6, "log10_of_the_rate_per_second_in_pure_water": {"ωB97M-V": 9.3, "PBE0-D3(BJ)": 8.9, "r²SCAN-D4": 9.7, "LC-ωPBE-D3(BJ)": 8.8, "ωB97M-V in C-PCM": 9.1}}], "net_reaction": {"about": "That bond's reaction with the neutral reagent, between separate molecules in the continuum with no explicit water, each at 1 mol/L but for water, which is pure. Against eight measured equilibria, ωB97M-V's net reactions are 28 kJ/mol (109%) too favourable for the four in which HF replaces a borate's OH, and 6 (47%) off on average for the rest.", "smiles": "O + O[Si](O)(O)[O][In]([OH])([OH])<-[OH2] >> O[Si](O)(O)O + [OH][In]([OH])([OH])<-[OH2]", "free_energy_at_25_C_kJ_per_mol": {"ωB97M-V": 11.4, "PBE0-D3(BJ)": 12.9, "r²SCAN-D4": 11.9, "LC-ωPBE-D3(BJ)": 13.1, "CCSD(T)": 13.0, "ωB97M-V in C-PCM": 17.2}, "energy_without_thermal_terms_by_ωB97M-V_kJ_per_mol": 39.2}, "starts_in_the_search": 12268, "series": ["M(OH)₂(H₂O)–OSi(OH)₃, in which what changes is the element M", "In(OH)₂(H₂O)–OSi(OH)₃ with each etchant"], "structures_ang": {"the separate cluster": ["O 2.637 -1.007 -1.370", "Si 1.755 -0.518 -0.073", "O 2.946 -0.268 1.030", "O 0.737 -1.738 0.425", "O 0.824 0.752 -0.333", "In -1.187 1.189 -0.263", "O -1.655 2.338 1.352", "O -1.777 -0.872 0.371", "O -1.898 1.380 -2.162", "H 2.163 -1.210 -2.189", "H 2.693 0.093 1.893", "H 1.091 -2.623 0.600", "H -2.436 2.879 1.154", "H -0.930 -1.384 0.488", "H -2.726 1.885 -2.152", "H -2.238 -0.895 1.228"], "the reactants' complex": ["O -0.177 2.951 0.224", "Si 0.918 1.751 0.505", "O 0.511 0.928 1.884", "O 2.331 2.475 0.940", "O 1.073 0.787 -0.764", "In 0.353 -1.054 -1.377", "O -1.026 -1.982 -0.125", "O 1.062 -1.815 -3.149", "O -1.379 0.048 -2.410", "O 2.032 -2.180 -0.305", "O -1.940 -0.136 1.470", "O -2.483 1.595 -0.523", "O 1.971 -1.373 2.221", "H -1.051 2.638 -0.105", "H -0.407 0.550 1.884", "H 2.869 2.870 0.238", "H -0.590 -2.692 0.371", "H 0.581 -1.409 -3.886", "H -1.867 0.634 -1.765", "H -2.044 -0.554 -2.781", "H 2.083 -1.892 0.655", "H 2.904 -1.997 -0.688", "H -1.633 -0.919 0.904", "H -2.534 -0.490 2.148", "H -2.493 0.988 0.262", "H -3.380 1.951 -0.612", "H 1.484 -0.514 2.171", "H 2.832 -1.158 2.611"], "saddle 1": ["O 2.833 -0.175 0.225", "Si 1.923 -1.262 -0.572", "O 1.627 -0.905 -2.137", "O 2.728 -2.690 -0.680", "O 0.516 -1.354 0.273", "In -0.544 1.199 1.195", "O -1.885 0.505 -0.268", "O 1.407 1.166 1.925", "O -0.967 -0.630 2.558", "O -1.534 2.653 2.284", "O -0.430 0.833 -2.449", "O -1.856 -2.105 -0.668", "O 0.448 2.438 -0.483", "H 2.334 0.378 0.917", "H 0.886 -0.276 -2.326", "H 3.174 -3.014 0.117", "H -2.708 1.014 -0.219", "H 1.430 0.711 2.780", "H -0.479 -1.337 2.092", "H -1.898 -0.911 2.557", "H -0.285 -1.766 -0.152", "H -2.448 2.729 1.971", "H -1.123 0.667 -1.743", "H -0.896 1.056 -3.267", "H -2.027 -1.126 -0.560", "H -1.906 -2.272 -1.621", "H 0.264 2.000 -1.354", "H 1.414 2.472 -0.394"], "the products' complex": ["O 2.680 -3.062 -0.421", "Si 1.586 -1.841 -0.486", "O 2.153 -0.698 0.537", "O 1.553 -1.294 -2.031", "O 0.120 -2.380 -0.013", "In -1.243 1.019 1.072", "O -1.793 -0.558 -0.198", "O 0.528 0.576 2.065", "O -2.421 0.026 2.845", "O -2.458 2.634 1.435", "O -0.721 0.146 -2.501", "O 2.569 1.848 -0.380", "O -0.102 2.014 -0.611", "H 2.620 -3.759 -1.091", "H 1.500 -0.257 1.190", "H 0.755 -0.778 -2.308", "H -2.692 -0.871 -0.016", "H 0.341 0.141 2.910", "H -2.310 -0.938 2.888", "H -3.381 0.171 2.796", "H -0.652 -1.739 -0.062", "H -2.259 3.331 0.791", "H -1.307 -0.194 -1.766", "H -1.254 0.167 -3.309", "H 2.996 1.895 -1.249", "H 2.587 0.892 -0.131", "H -0.285 1.511 -1.442", "H 0.892 2.000 -0.512"]}, "run_times": ["search by a learned potential (OrbMol-v2) plus a model of solvation (28 atoms): 934 s on 32 vCPUs (AMD EPYC).", "convergence of saddles, with the descents to their ends, by B3LYP-D4 in C-PCM water, in PySCF (28 atoms): 558 s on 16 vCPUs (AMD EPYC).", "relaxation of the lowest candidates by B3LYP-D4 in C-PCM water, in PySCF, 3 runs (28 atoms): 193 to 550 s each on 16 vCPUs (AMD EPYC).", "search by a learned potential (OrbMol-v2) plus a model of solvation, 5 runs (12 to 28 atoms): 147 to 1,025 s each on 16 vCPUs (AMD EPYC).", "vibrations by B3LYP-D4 in C-PCM water, in PySCF, 3 runs (28 atoms): 496 to 1,084 s each on 32 vCPUs (AMD EPYC, Intel Xeon).", "def2-TZVPD single points in PySCF, in four functionals in SMD water, and in ωB97M-V also in C-PCM and a vacuum, 4 runs (28 atoms): 620 to 845 s each on 8 vCPUs (AMD EPYC).", "relaxation of the lowest candidates by B3LYP-D4 in C-PCM water, in PySCF (16 atoms): 322 s on 8 vCPUs (AMD EPYC).", "vibrations by B3LYP-D4 in C-PCM water, in PySCF (16 atoms): 170 s on 16 vCPUs (AMD EPYC).", "relaxation of the lowest candidates by B3LYP-D4 in C-PCM water, in PySCF, 4 runs (3 to 12 atoms): 17 to 154 s each on 4 vCPUs (AMD EPYC, Intel Xeon).", "vibrations by B3LYP-D4 in C-PCM water, in PySCF, 4 runs (3 to 12 atoms): 7 to 235 s each on 4 vCPUs (AMD EPYC, Intel Xeon).", "search by a learned potential (OrbMol-v2) plus a model of solvation, 3 runs (3 to 10 atoms): 10 to 211 s each on 4 vCPUs (AMD EPYC).", "def2-TZVPD single points in PySCF, in four functionals in SMD water, and in ωB97M-V also in C-PCM and a vacuum, 5 runs (3 to 16 atoms): 18 to 382 s each on 4 vCPUs (AMD EPYC, Intel Xeon)."]}